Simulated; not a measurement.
{"formula": "Fr2ZnTiS4", "space_group": "Fddd", "property": "electric field gradients and quadrupole couplings", "method": {"name": "r²SCAN+rVV10", "program": "dft", "known_error": "In our tests on 74 crystals, 83 quadrupole couplings of various elements lay typically 10% from the measured ones, and within 25% four times in five, though small ones can be far off."}, "notes": ["The gradients are for atoms at rest. Vzz is the tensor's principal value of largest size. A coupling is the size of eQVzz/h, for the isotope's tabulated quadrupole moment Q (Stone, IAEA, INDC(NDS)-0833, 2021).", "We haven't compared a gradient at Fr with measurement, so the known error doesn't cover it.", "The values leave out spin–orbit coupling.", "The remaining notes are on the crystal's structure and ground state.", "Nearly all the compounds of Fr from which the hull is built are copies of like elements' compounds, so a missing competing phase is likelier than usual.", "The gap in r²SCAN+rVV10 is typically 20 to 30% too narrow, by our tests."], "structure": {"origin_choice": 2, "cell": {"a": 5.733, "b": 14.055, "c": 25.075}, "sites": [["Fr", "16g", 0.125, 0.125, 0.4482], ["Zn", "8a", 0.125, 0.125, 0.125], ["Ti", "8b", 0.125, 0.125, 0.625], ["S", "32h", 0.1148, 0.284, 0.9255]], "relaxed_in": "r²SCAN+rVV10", "starting_structure": "a guess, made by putting other elements into another crystal's structure, with its cell estimated from like compounds, by learned potentials and a fit to DFT's volumes"}, "values": {"sites": {"Fr": {"Vzz_1e21_V_per_m2": 8.24, "asymmetry": 0.52}, "Zn": {"Vzz_1e21_V_per_m2": -2.61, "asymmetry": 0.02, "Vzz_axis": "along a", "isotope": "67Zn", "quadrupole_coupling_size_MHz": 7.69, "highest_NQR_line_MHz": 2.31}, "Ti": {"Vzz_1e21_V_per_m2": 0.45, "asymmetry": 0.06, "isotope": "49Ti", "quadrupole_coupling_size_MHz": 2.69, "highest_NQR_line_MHz": 0.576}, "S": {"Vzz_1e21_V_per_m2": 5.42, "asymmetry": 0.11, "isotope": "33S", "quadrupole_coupling_size_MHz": 9.1, "highest_NQR_line_MHz": 4.56}}}, "ground_state": {"method": "r²SCAN+rVV10", "program": "dft", "energy_above_hull_meV_per_atom": 0, "magnetic_order": "none"}, "run_times": {"this_property": ["r²SCAN+rVV10 single point with electric field gradients (16 atoms, 80 k-points): 23 s on 16 vCPUs (Intel Xeon)."]}}